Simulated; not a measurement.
{"formula": "AlNbO4", "space_group": "P2/c", "property": "effective masses", "method": {"name": "r²SCAN without spin–orbit coupling or phonons, as the bare bands' conductivity masses, averaged over each edge's carriers at 300 K", "program": "The DFT code and BoltzTraP2 26.3.1", "known_error": "In our tests against HSE06 with spin–orbit coupling, r²SCAN's mean masses were 8% off for the electrons of 12 semiconductors and 13% off for the holes of nine, which were mostly too light."}, "notes": ["A carrier's mass is the harmonic mean over directions.", "The distance to the next band is the least at one k-point, among the states within 0.1 eV of the edge.", "Coordinates of k are in the reciprocal axes of the conventional cell.", "The remaining notes are on the crystal's structure and ground state.", "In a wide-gap oxide of Ti, V, Nb, Ta, Mo or W, the gap in r²SCAN is typically 0 to 15% below the measured edge of absorption, by our tests."], "caution": "Some of these results are doubtful; see the notes after them.", "values": {"electron_mass_mₑ": 1.8, "electron_masses_by_direction_mₑ": {"at 8° from the normal to the ab plane": 1.1, "along b": 2.4, "at 8° from a": 2.8}, "electron_density_of_states_mass_mₑ": 2.8, "effective_density_of_conduction_states_at_300_K_per_cm3": 1.2e+20, "conduction_bottom_at": "near k = (0.08, 0.01, −0.47)", "distance_to_the_next_conduction_band_eV": 0.0, "hole_mass_mₑ": 2.2, "hole_masses_by_direction_mₑ": {"at 21° from the normal to the ab plane": 1.7, "at 21° from a": 2.3, "along b": 3.1}, "hole_density_of_states_mass_mₑ": 5.9, "effective_density_of_valence_states_at_300_K_per_cm3": 3.6e+20, "valence_top_at": "near k = (0.26, 0, −0.06)", "distance_to_the_next_valence_band_eV": 0.0}, "structure": {"cell": {"a": 4.542, "b": 5.45, "c": 4.867, "beta": 91.88}, "sites": [["Al", "2e", 0, 0.1572, 0.25], ["Nb", "2f", 0.5, 0.6894, 0.25], ["O", "4g", 0.2227, 0.11, 0.9299], ["O", "4g", 0.2665, 0.3817, 0.4137]], "relaxed_in": "r²SCAN", "starting_structure": "a calculated one from the Alexandria database"}, "ground_state": {"method": "r²SCAN", "program": "dft", "energy_above_hull_meV_per_atom": 15, "magnetic_order": "none"}, "notes_on_the_results": {"notes": ["HSE06 puts the valence top at Γ, so the holes' masses may differ from these.", "The remaining notes are on the crystal's structure and ground state.", "The crystal lies 15 meV per atom above another structure of this formula, one from the Materials Project in space group C2/m."]}, "run_times": {"this_property": ["r²SCAN single point with band energies, 2 runs (12 atoms, 90 k-points): 6 s (bands at 2 k-points) and 14 s (bands at 132 k-points) on 4 vCPUs (AMD EPYC).", "r²SCAN single point with band energies, 4 runs (12 atoms, 90 k-points): from 8 s (bands at 299 k-points) to 10 s (bands at 320 k-points) on 16 vCPUs (AMD EPYC), summing to 35 s.", "BoltzTraP2, band interpolation and Boltzmann transport (12 atoms, 7 bands, 654 irreducible k-points): 15 s on 4 vCPUs (AMD EPYC).", "Together these used 12 vCPU-minutes."]}}